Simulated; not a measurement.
{"formula": "ScAlSe3", "space_group": "Ama2", "property": "Pockels effect", "method": {"name": "r²SCAN perturbation theory for χ⁽²⁾, the Raman tensors and the Born charges, and r²SCAN+rVV10 finite displacements for the vibrations at Γ, in a clamped cell at 0 K and at low optical frequency", "program": "The DFT code, with our own scripts for combining those by Veithen, Gonze and Ghosez's formula", "known_error": "In our tests on ten bulk crystals with gaps over 1.5 eV in r²SCAN, a main entry was typically 16% from the measured one and 0.6 to 1.3 times it, but three or four times off against films of AlN and GaN, and other entries were rougher."}, "notes": ["r is in Voigt's notation, with x, y and z along a, b and c. Symmetry gives the entries that aren't listed, and all change sign in the inverted crystal.", "Each largest value is over all polarisations of the light and directions of the field. The field's sense, which isn't given, is the one that makes r positive, and its parts' signs follow that.", "A field E changes the refractive index n by −n³rE/2.", "The remaining notes are on the crystal's structure and ground state.", "The gap in r²SCAN+rVV10 is typically 20 to 30% too narrow, by our tests."], "caution": "The crystal's structure or ground state is in some doubt; see the notes after the results.", "structure": {"cell": {"a": 3.863, "b": 21.444, "c": 6.375}, "sites": [["Sc", "4b", 0.25, 0.1714, 0], ["Al", "4b", 0.25, 0.3751, 0.0724], ["Se", "4b", 0.25, 0.0747, 0.7225], ["Se", "4b", 0.25, 0.2754, 0.2504], ["Se", "4b", 0.25, 0.3865, 0.7064]], "relaxed_in": "r²SCAN+rVV10", "starting_structure": "a calculated one from the Alexandria database"}, "values": {"largest_r_pm_per_V": 2.62, "largest_n3r_pm_per_V": 44.1, "largest_n3r_over_the_permittivity_along_the_field_pm_per_V": 3.67, "of_the_largest_r": {"light_polarised": "along c", "field": "along c", "electrons_part_pm_per_V": 1.27, "ions_part_pm_per_V": 1.35, "clamped_permittivity_along_the_field": 12.0, "vibrations_that_give_most": [{"frequency_cm-1": 183, "part_pm_per_V": 0.97, "kinetic_energy": "81% on Se and 17% on Sc"}, {"frequency_cm-1": 265, "part_pm_per_V": 0.42, "kinetic_energy": "58% on Sc and 35% on Se"}, {"frequency_cm-1": 155, "part_pm_per_V": 0.29, "kinetic_energy": "73% on Se and 20% on Sc"}]}, "r_pm_per_V": {"r33": 2.62, "r23": -1.48, "r51": -0.69, "r13": -0.33, "r42": -0.13}, "electrons_parts_pm_per_V": {"r33": 1.27, "r23": 0.06, "r51": -0.91, "r13": -0.91, "r42": 0.04}, "ions_parts_pm_per_V": {"r33": 1.35, "r23": -1.54, "r51": 0.23, "r13": 0.58, "r42": -0.17}, "refractive_indices_for_light_polarised": {"along a": 2.573, "along b": 2.144, "along c": 2.563}}, "ground_state": {"method": "r²SCAN+rVV10", "program": "dft", "energy_above_hull_meV_per_atom": 25, "magnetic_order": "none"}, "notes_on_the_results": {"notes": ["The electrons' response keeps r²SCAN's own gap, which is about 1.8 eV on its k-mesh, though a mesh can miss the band edges. The cell is clamped, as above its acoustic resonances, so the part that a piezoelectric strain adds is left out.", "The product n³r is largest for about the same light and field as r.", "The ratio of n³r to the clamped permittivity along the field is largest for about the same light and field as r.", "The remaining notes are on the crystal's structure and ground state.", "In a separate calculation of its elastic constants at 0 K, a strain lowered the structure's energy, so it came out mechanically unstable. These values are for it undistorted.", "The crystal lies 25 meV per atom above another structure of this formula, one built by analogy with a form of ScGaSe₃, in space group Pnma."]}, "run_times": {"this_property": ["r²SCAN DFPT Raman tensors and χ⁽²⁾ with their ground state (10 atoms, 36 k-points, 288-point k-mesh for the density and further k-points of its own for the field's response): 7.1 min on 16 vCPUs (Intel Xeon).", "r²SCAN+rVV10 finite-difference Γ-point phonons with their ground state (10 atoms, 60 k-points): 69 s on 16 vCPUs (AMD EPYC).", "r²SCAN DFPT permittivity and Born charges with their ground state (10 atoms, 60 k-points, further k-points of its own for the field's response): 31 s on 16 vCPUs (AMD EPYC).", "Together these used 2.3 vCPU-hours."]}}